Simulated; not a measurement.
{"formula": "BaNiIrGe2", "space_group": "I-4m2", "property": "Mössbauer parameters", "of": {"nucleus": "193Ir"}, "method": {"name": "r²SCAN", "program": "dft", "known_error": "These runs use's own PAW data, which differ from the ground state's."}, "notes": ["Spin–orbit coupling is left out, which can move the gradients at and beside Ir. In our tests it moved some heavy elements' by next to nothing, and Bi's in Bi₂Se₃ by over half."], "values": {"sites": {"Ir": {"isomer_shift_mm_per_s": 0.15, "quadrupole_splitting_mm_per_s": 0.56, "Vzz_1e21_V_per_m2": 3.66, "asymmetry": 0, "Vzz_axis": "along c"}}}, "structure": {"cell": {"a": 3.988, "c": 13.187}, "sites": [["Ba", "2a", 0, 0, 0], ["Ni", "2c", 0, 0.5, 0.25], ["Ir", "2d", 0, 0.5, 0.75], ["Ge", "4e", 0, 0, 0.3519]], "relaxed_in": "r²SCAN", "starting_structure": "a calculated one from the Alexandria database"}, "ground_state": {"method": "r²SCAN", "program": "dft", "energy_above_hull_meV_per_atom": 39, "magnetic_order": "none"}, "notes_on_the_results": {"notes": ["The parameters are for atoms at rest. Velocities are for the γ ray of 73 keV. The splitting has the sign of eQVzz, for the ground level's tabulated quadrupole moment Q of +751 mb (Stone, IAEA, INDC(NDS)-0833, 2021).", "By Löwdin's projections in the DFT code, Ir's d orbitals hold 8.07 electrons, and dxy + dx²−y² − (dxz + dyz)/2 − dz² is −0.13, with z along the axis of Vzz. These counts move charge from anions to cations, so they compare only between sites with like neighbours, and to about 0.03 electron. A positive imbalance makes Vzz more positive, but uneven p orbitals, which aren't counted, often outweigh it.", "The isomer shift is against Ir metal, from the density at the nucleus by a straight line that is fitted to the measured shifts of 7 sites. So few sites make the known error itself unsure, and five of them are complex ions, which we calculated in salts of our own choice."]}, "run_times": {"this_property": ["r²SCAN single point with electric field gradients (5 atoms, 3,969 k-points): 86 s on 4 vCPUs (Intel Xeon).", "r²SCAN single point with electric field gradients on a coarser k-mesh as a check (5 atoms, 1,728 k-points): 21 s on 4 vCPUs (Intel Xeon).", "r²SCAN single point (5 atoms, 972 k-points): 25 s on 4 vCPUs (AMD EPYC).", "Together these used 8.8 vCPU-minutes."]}}